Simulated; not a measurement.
{"formula": "MgAlC", "space_group": "R-3m", "property": "band gap", "method": {"name": "HSE06, without phonons or spin–orbit coupling", "program": "dft", "known_error": "In our tests HSE06 closed several narrow gaps, of up to 0.3 eV, and an optical one of 0.75 eV. A zero can also be false where the real crystal has a lower symmetry."}, "values": {"band_gap_eV": 0.0}, "structure": {"cell": {"a": 3.352, "c": 25.206}, "sites": [["Mg", "6c", 0, 0, 0.1159], ["Al", "6c", 0, 0, 0.3682], ["C", "6c", 0, 0, 0.2804]], "relaxed_in": "r²SCAN+rVV10", "starting_structure": "a calculated one from the Alexandria database"}, "ground_state": {"method": "r²SCAN+rVV10", "program": "dft", "energy_above_hull_meV_per_atom": 84, "band_gap_eV": 0.0, "magnetic_order": "none"}, "run_times": {"this_property": ["HSE06 single point with band energies (6 atoms, 256 k-points, bands at 2 k-points): 9 s on 16 vCPUs (Intel Xeon)."]}}